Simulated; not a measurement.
{"molecule": "MoClBr3", "what": "How tribromochloromolybdenum ionises, takes up an electron and breaks into ions, in the gas", "formula": "Br3ClMo", "about": "Each species is calculated as one molecule in vacuum, in its lowest form found. Molecules are chosen to fill series, and some have never been made.", "series": ["The ions of MClBr3, in the gas", "The ions of MoClₙBr3, in the gas", "The ions of MoCl₄₋ₙBrₙ, in the gas", "The ions of MoClBrₙ, in the gas", "Ions by the loss of Cl from MClBr3, in the gas", "Ions by the loss of Cl from MoCl₄₋ₙBrₙ, in the gas", "Ions by the loss of Cl from MoClBrₙ, in the gas", "Ions by the loss of Br from MClBr3, in the gas", "Ions by the loss of Br from MoClₙBr3, in the gas", "Ions by the loss of Br from MoCl₄₋ₙBrₙ, in the gas", "Ions by the loss of Br from MoClBrₙ, in the gas"], "method": {"program": "PySCF 2.15.1, with density fitting. Our own code converges most of its orbitals, by direct minimisation, moves the atoms, and does some of its sums in a faster order.", "structures": "Relaxed in ωB97X-D3(BJ) and def2-TZVP (def2-SVP on C and H past 12 atoms), with core potentials beyond Kr, and with diffuse s and p functions for an anion. Differences of its forces gave the harmonic vibrations. Hirshfeld's charges and spins rest on spherical, spin-restricted Hartree–Fock atoms in their ground configurations, with fractional fillings.", "search": "A neutral's shapes, conformers and spins were searched with the learned potential OrbMol-v2, and then with DFT. Each ion was relaxed in its likely spins, first in def2-SVP, from the neutral's structure, from forms that the potential proposed and, with up to 8 atoms, from stretched and bent ones. It's the lowest form that any start reached, even if its bonds changed. Other isomers weren't searched for, and may lie lower.", "energies": "Differences of single points on those structures, with all electrons and scalar relativity (X2C), in x2c-TZVPPall with diffuse s, p and d functions (on H, x2c-TZVPall with a diffuse s). Each electronic state is the lowest found in ωB97X-D3(BJ), and the other methods start from it. Open shells are unrestricted, and so is a singlet where that was found to lower it. The main method is ωB97M-V, whose VV10 term is added after convergence, and B2GP-PLYP is a double hybrid. Each species has the spin that is lowest in ωB97M-V, unless all three other functionals put another lower. PBE0, and r²SCAN more so, tend to spread a hole or an extra electron too widely, which makes such ions too stable. An anion counts only if it holds its electron, in ωB97M-V and at its own structure, since the energy of one that doesn't depends on the basis.", "CCSD(T)": "On BHandHLYP's determinant of the same state, in x2c-QZVPPall with diffuse s to f functions (on H, x2c-TZVPPall with diffuse s and p). The empty orbitals are cut to the natural ones with fillings over about 10⁻⁴, and MP2 adds the rest. The valence is correlated, with the outer core of groups 1 to 12 and the filled d shell of groups 13 and 14. It isn't extrapolated to a complete basis.", "shared_terms": "Every method's value includes the same spin–orbit shift, from two-component X2C with Boettger's screening, in a split-valence basis, with 30% exact and 70% non-collinear Slater exchange, whose spin part is scaled where a transition metal's spin would otherwise change. In tests that scaling itself lowered a state by up to 0.14 eV (2% of an ionisation energy), and which states had it isn't recorded. The shift can also miss much of a degenerate level's lowering, which matters most in small radicals of heavy metals. Adiabatic values and thresholds are for 0 K, with the same unscaled zero-point energies. Vertical ones have none. An affinity is positive where the anion lies below the neutral.", "neutrals_whose_search_was_refined_in_PBE0-D3(BJ)_in_dft": ["MoBr3"]}, "checks_against_measurements": ["On 24 measured vertical ionisation energies of transition metals' compounds (d⁰ and d¹⁰ halides and oxides, metallocenes and two carbonyls), ωB97M-V is off by a mean of 0.22 eV (2.3%), which passes the limit of 5% that was set beforehand, as do its trends. It had no case like this one, so this counts as unchecked.", "On 23 measured adiabatic ionisation energies of transition metals' compounds (small oxides, carbonyls, Cp compounds and three monofluorides), ωB97M-V is off by a mean of 0.22 eV (2.9%), which passes the limit of 5% that was set beforehand, as do its trends. It had no case like this one, so this counts as unchecked.", "On 36 measured adiabatic electron affinities of transition metals' compounds (mostly oxides and carbonyls, with only two halides), ωB97M-V is off by a mean of 0.20 eV (9.8%), which passes the limit of 12% that was set beforehand, as do its trends. It had no case like this one, so this counts as unchecked.", "On 14 measured vertical detachment energies (two thirds of them of metal halides' closed-shell anions), ωB97M-V is off by a mean of 0.13 eV (2.7%), but that is too few to judge. It gave no value for 1 more. Its mean signed error is -2.0%, and its largest is 0.22 eV. Its differences between related molecules are 17% off, and 5 of the 5 that are clearly not zero have the right sign. The other methods' mean errors are PBE0-D3(BJ) 11.1% on 14, r²SCAN-D4 15.0% on 14, B2GP-PLYP-D3(BJ) 5.4% on 14, CCSD(T) 1.2% on 14.", "On 16 measured thresholds of dissociative ionisation (of halomethanes, three hydrides and three carbonyls), ωB97M-V is off by a mean of 0.25 eV (2.1%), which passes the limit of 3% that was set beforehand, as do its trends. It had no case like this one, so this counts as unchecked.", "Vertical affinities and the other thresholds have no check of their own."], "check_of_the_search": "120 of these molecules, of up to 25 atoms, were drawn at random and calculated again from other starts, with twice the search. Of 63 main-group ones, 59 kept their ionisation energies and adiabatic affinity within 0.05 eV (about 0.5% of an ionisation energy), and in 1 a value changed by over 0.2 eV or only one search found the ion. Of 57 with a transition metal, 54 kept their ionisation energies and adiabatic affinity within 0.05 eV (about 0.5% of an ionisation energy), and in none a value changed by over 0.2 eV or only one search found the ion.", "check_in_a_second_code": "Psi4 1.11 repeated ωB97M-V's single points for 56 small molecules drawn at random, from its own first guess and with no search for the electronic state. Of 99 adiabatic ionisation energies and affinities, 88 agree within 0.02 eV (about 0.2% of an ionisation energy, or 1% of an affinity), and 9 differ by over 0.1 eV. In 8 of those Psi4's total energies are the higher, as they would be if it stopped in a higher state. The median difference is 0.3 meV. ", "doubts": ["Some of these results are doubtful; see the notes after them."], "ionisation": {"vertical_ionisation_energy": {"eV": {"ωB97M-V": 8.83, "PBE0-D3(BJ)": 8.59, "r²SCAN-D4": 8.33, "B2GP-PLYP-D3(BJ)": 8.23, "CCSD(T)": 8.49}, "agreement": "They agree on its sign, and span 0.60 eV (7% of ωB97M-V's).", "of_which_eV": {"spin–orbit": -0.03}}, "adiabatic_ionisation_energy": {"eV": {"ωB97M-V": 8.7, "PBE0-D3(BJ)": 8.49, "r²SCAN-D4": 8.31, "B2GP-PLYP-D3(BJ)": 8.21, "CCSD(T)": 8.47}, "agreement": "They agree on its sign, and span 0.49 eV (6% of ωB97M-V's).", "of_which_eV": {"zero-point": 0.01, "spin–orbit": -0.02}}, "the_ion's_relaxation_from_the_neutral's_structure_in_ωB97M-V_eV": -0.15, "the_orbital_that_is_emptied_in_ωB97M-V": {"percent_on": {"Mo 4d": 58, "Br 4p": 31, "Cl 3p": 8}, "rms_radius_Å": 1.8, "without_that_electron_it_is_a": "doublet"}}, "attachment": {"vertical_electron_affinity": {"eV": {"ωB97M-V": 2.28, "PBE0-D3(BJ)": 2.1, "r²SCAN-D4": 1.89, "B2GP-PLYP-D3(BJ)": 1.97, "CCSD(T)": 2.14}, "agreement": "They agree on its sign, and span 0.39 eV (17% of ωB97M-V's).", "of_which_eV": {"spin–orbit": 0.01}}, "adiabatic_electron_affinity": {"eV": {"ωB97M-V": 3.03, "PBE0-D3(BJ)": 2.78, "r²SCAN-D4": 2.61, "B2GP-PLYP-D3(BJ)": 2.67, "CCSD(T)": 2.9}, "agreement": "They agree on its sign, and span 0.42 eV (14% of ωB97M-V's).", "of_which_eV": {"zero-point": 0.02, "spin–orbit": -0.01}}, "anion's_vertical_detachment_energy": {"eV": {"ωB97M-V": 3.66, "PBE0-D3(BJ)": 3.4, "r²SCAN-D4": 3.15, "B2GP-PLYP-D3(BJ)": 3.27, "CCSD(T)": 3.44}, "agreement": "They agree on its sign, and span 0.51 eV (14% of ωB97M-V's).", "of_which_eV": {"spin–orbit": -0.02}}, "the_ion's_relaxation_from_the_neutral's_structure_in_ωB97M-V_eV": -0.75, "the_extra_electron's_orbital_in_the_relaxed_anion_in_ωB97M-V": {"percent_on": {"Mo 4d": 62, "Br 4p": 30, "Cl 3p": 4}, "rms_radius_Å": 1.9, "without_that_electron_it_is_a": "triplet"}}, "breaking": {"a_threshold_is": "The least energy that an electron has to bring, for two parts at rest in their lowest forms. An ion can appear later than that, since no barrier or rate of breaking is calculated, and attachment happens only at the molecule's resonances, which aren't calculated either. A negative threshold means that the step gives out energy. To break a bond into neutrals or an ion pair, an electron usually has to excite the molecule first, which can take several eV more than the energy given. Only the breaks that are listed were calculated, and another, such as one within a ligand or the loss of H2 or HX, may need less.", "breaks": [{"parts": [{"species": "MoBr3", "name": "molybdenum tribromide", "spins": {"MoBr3": "quartet", "MoBr3⁺": "triplet", "MoBr3⁻": "quintet"}, "in_ωB97M-V_eV": {"adiabatic ionisation energy": 8.84, "adiabatic electron affinity": 2.79}}, {"species": "Cl", "name": "chlorine atom", "spins": {"Cl": "doublet", "Cl⁺": "triplet", "Cl⁻": "singlet"}, "in_ωB97M-V_eV": {"adiabatic ionisation energy": 12.99, "adiabatic electron affinity": 3.59}}], "thresholds": [{"bond dissociation energy at 0 K": "MoClBr3 → MoBr3 + Cl", "eV": {"ωB97M-V": 3.34, "PBE0-D3(BJ)": 3.47, "r²SCAN-D4": 3.7, "B2GP-PLYP-D3(BJ)": 3.59, "CCSD(T)": 3.4}, "agreement": "They agree on its sign, and span 0.36 eV (11% of ωB97M-V's).", "of_which_eV": {"zero-point": -0.04, "spin–orbit": -0.04}}, {"dissociative ionisation": "e⁻ + MoClBr3 → MoBr3⁺ + Cl + 2 e⁻", "eV": {"ωB97M-V": 12.18, "PBE0-D3(BJ)": 12.11, "r²SCAN-D4": 12.13, "B2GP-PLYP-D3(BJ)": 12.04, "CCSD(T)": 12.04}, "agreement": "They agree on its sign, and span 0.14 eV (1% of ωB97M-V's).", "of_which_eV": {"zero-point": -0.04, "spin–orbit": -0.06}, "dissociation_energy_of_MoClBr3⁺_into_these_in_ωB97M-V_eV": 3.47}, {"dissociative ionisation": "e⁻ + MoClBr3 → MoBr3 + Cl⁺ + 2 e⁻", "eV": {"ωB97M-V": 16.32, "PBE0-D3(BJ)": 16.44, "r²SCAN-D4": 16.73, "B2GP-PLYP-D3(BJ)": 16.47, "CCSD(T)": 16.3}, "agreement": "They agree on its sign, and span 0.43 eV (3% of ωB97M-V's).", "of_which_eV": {"zero-point": -0.04, "spin–orbit": -0.01}, "dissociation_energy_of_MoClBr3⁺_into_these_in_ωB97M-V_eV": 7.62}, {"dissociative attachment": "e⁻ + MoClBr3 → MoBr3⁻ + Cl", "eV": {"ωB97M-V": 0.55, "PBE0-D3(BJ)": 0.84, "r²SCAN-D4": 1.17, "B2GP-PLYP-D3(BJ)": 1.0, "CCSD(T)": 0.67}, "agreement": "They agree on its sign, and span 0.62 eV (113% of ωB97M-V's).", "of_which_eV": {"zero-point": -0.06, "spin–orbit": -0.03}, "dissociation_energy_of_MoClBr3⁻_into_these_in_ωB97M-V_eV": 3.58}, {"dissociative attachment": "e⁻ + MoClBr3 → MoBr3 + Cl⁻", "eV": {"ωB97M-V": -0.25, "PBE0-D3(BJ)": -0.05, "r²SCAN-D4": 0.13, "B2GP-PLYP-D3(BJ)": 0.08, "CCSD(T)": -0.12}, "agreement": "They disagree on its sign, and span 0.38 eV (152% of ωB97M-V's).", "of_which_eV": {"zero-point": -0.04, "spin–orbit": 0.0}, "dissociation_energy_of_MoClBr3⁻_into_these_in_ωB97M-V_eV": 2.79}, {"ion pair": "e⁻ + MoClBr3 → MoBr3⁺ + Cl⁻ + e⁻", "eV": {"ωB97M-V": 8.59, "PBE0-D3(BJ)": 8.59, "r²SCAN-D4": 8.56, "B2GP-PLYP-D3(BJ)": 8.53, "CCSD(T)": 8.52}, "agreement": "They agree on its sign, and span 0.07 eV (1% of ωB97M-V's).", "of_which_eV": {"zero-point": -0.04, "spin–orbit": -0.02}}]}, {"parts": [{"species": "MoClBr2", "name": "dibromochloromolybdenum", "spins": {"MoClBr2": "quartet", "MoClBr2⁺": "triplet", "MoClBr2⁻": "quintet"}, "in_ωB97M-V_eV": {"adiabatic ionisation energy": 8.92, "adiabatic electron affinity": 2.7}}, {"species": "Br", "name": "bromine atom", "spins": {"Br": "doublet", "Br⁺": "triplet", "Br⁻": "singlet"}, "in_ωB97M-V_eV": {"adiabatic ionisation energy": 11.71, "adiabatic electron affinity": 3.23}}], "thresholds": [{"bond dissociation energy at 0 K": "MoClBr3 → MoClBr2 + Br", "eV": {"ωB97M-V": 2.64, "PBE0-D3(BJ)": 2.88, "r²SCAN-D4": 3.11, "B2GP-PLYP-D3(BJ)": 3.03, "CCSD(T)": 2.79}, "agreement": "They agree on its sign, and span 0.47 eV (18% of ωB97M-V's).", "of_which_eV": {"zero-point": -0.03, "spin–orbit": -0.15}}, {"dissociative ionisation": "e⁻ + MoClBr3 → MoClBr2⁺ + Br + 2 e⁻", "eV": {"ωB97M-V": 11.55, "PBE0-D3(BJ)": 11.62, "r²SCAN-D4": 11.65, "B2GP-PLYP-D3(BJ)": 11.61, "CCSD(T)": 11.53}, "agreement": "They agree on its sign, and span 0.12 eV (1% of ωB97M-V's).", "of_which_eV": {"zero-point": -0.03, "spin–orbit": -0.16}, "dissociation_energy_of_MoClBr3⁺_into_these_in_ωB97M-V_eV": 2.85}, {"dissociative ionisation": "e⁻ + MoClBr3 → MoClBr2 + Br⁺ + 2 e⁻", "eV": {"ωB97M-V": 14.35, "PBE0-D3(BJ)": 14.63, "r²SCAN-D4": 14.93, "B2GP-PLYP-D3(BJ)": 14.7, "CCSD(T)": 14.47}, "agreement": "They agree on its sign, and span 0.58 eV (4% of ωB97M-V's).", "of_which_eV": {"zero-point": -0.03, "spin–orbit": -0.2}, "dissociation_energy_of_MoClBr3⁺_into_these_in_ωB97M-V_eV": 5.65}, {"dissociative attachment": "e⁻ + MoClBr3 → MoClBr2⁻ + Br", "eV": {"ωB97M-V": -0.06, "PBE0-D3(BJ)": 0.33, "r²SCAN-D4": 0.66, "B2GP-PLYP-D3(BJ)": 0.51, "CCSD(T)": 0.14}, "agreement": "They disagree on its sign, and span 0.72 eV (1200% of ωB97M-V's).", "of_which_eV": {"zero-point": -0.05, "spin–orbit": -0.14}, "dissociation_energy_of_MoClBr3⁻_into_these_in_ωB97M-V_eV": 2.97}, {"dissociative attachment": "e⁻ + MoClBr3 → MoClBr2 + Br⁻", "eV": {"ωB97M-V": -0.59, "PBE0-D3(BJ)": -0.38, "r²SCAN-D4": -0.21, "B2GP-PLYP-D3(BJ)": -0.2, "CCSD(T)": -0.47}, "agreement": "They agree on its sign, and span 0.39 eV (66% of ωB97M-V's).", "of_which_eV": {"zero-point": -0.03, "spin–orbit": 0.01}, "dissociation_energy_of_MoClBr3⁻_into_these_in_ωB97M-V_eV": 2.44}, {"ion pair": "e⁻ + MoClBr3 → MoClBr2⁺ + Br⁻ + e⁻", "eV": {"ωB97M-V": 8.32, "PBE0-D3(BJ)": 8.36, "r²SCAN-D4": 8.32, "B2GP-PLYP-D3(BJ)": 8.37, "CCSD(T)": 8.27}, "agreement": "They agree on its sign, and span 0.10 eV (1% of ωB97M-V's).", "of_which_eV": {"zero-point": -0.03, "spin–orbit": -0.01}}]}], "notes": ["In ωB97M-V the lowest dissociative ionisation here is e⁻ + MoClBr3 → MoClBr2⁺ + Br + 2 e⁻, at 11.55 eV. It's the lowest in the other methods too.", "In ωB97M-V the lowest dissociative attachment here is e⁻ + MoClBr3 → MoClBr2 + Br⁻, at -0.59 eV. It's the lowest in the other methods too."]}, "structures": [{"species": "MoClBr3", "spin": "triplet", "⟨S²⟩_in_ωB97M-V": 2.01, "spins_relaxed": ["singlet", "triplet"], "electronic_energies_of_other_low_spins_over_this_one_eV": {"singlet": {"ωB97M-V": 0.32, "PBE0-D3(BJ)": 0.35, "r²SCAN-D4": 0.4, "B2GP-PLYP-D3(BJ)": 0.34, "note": "This is a mixture of spins (⟨S²⟩ is 1.00 in ωB97M-V), so the pure singlet's gap may differ much. It's probably about twice as large."}}, "starts_relaxed": {"by the learned potential": 22, "by DFT": 10}, "in_ωB97X-D3(BJ)": {"parts": [{"part": "Mo", "count": 1, "Hirshfeld_charge_e": 0.52, "Hirshfeld_spin": 1.54}, {"part": "Cl", "count": 1, "distances_Å": {"Mo–Cl": 2.219}, "Hirshfeld_charge_e": -0.15, "Hirshfeld_spin": 0.11}, {"part": "Br", "count": 3, "distances_Å": {"Mo–Br": 2.36}, "Hirshfeld_charge_e": -0.12, "Hirshfeld_spin": 0.12}], "angles_degrees": {"Br–Mo–Br": [108, 109], "Br–Mo–Cl": [110]}, "zero_point_energy_eV": 0.11, "harmonic_wavenumbers_cm⁻¹": "63 64 74 84 84 276 340 340 445", "atoms_Å": "Mo 0.000 0.000 0.000; Cl 0.427 -2.025 -0.801; Br -2.306 0.238 0.441; Br 0.642 1.653 -1.557; Br 1.189 0.361 2.007"}}, {"species": "MoClBr3⁺", "spin": "doublet", "⟨S²⟩_in_ωB97M-V": 0.76, "spins_relaxed": ["doublet", "quartet"], "starts_relaxed": {"by the learned potential": 26, "by DFT": 10}, "in_ωB97X-D3(BJ)": {"parts": [{"part": "Mo", "count": 1, "Hirshfeld_charge_e": 0.65, "Hirshfeld_spin": 0.74}, {"part": "Cl", "count": 1, "distances_Å": {"Mo–Cl": 2.157}, "Hirshfeld_charge_e": 0.04, "Hirshfeld_spin": 0.06}, {"part": "Br", "count": 3, "distances_Å": {"Mo–Br": 2.293}, "Hirshfeld_charge_e": 0.11, "Hirshfeld_spin": 0.06}], "angles_degrees": {"Br–Mo–Br": [107, 109, 110], "Br–Mo–Cl": [107, 111, 113]}, "zero_point_energy_eV": 0.123, "harmonic_wavenumbers_cm⁻¹": "25 75 85 95 118 311 378 394 504", "atoms_Å": "Mo 0.000 0.000 0.000; Cl 0.502 -1.969 -0.725; Br -2.243 0.261 0.396; Br 0.606 1.602 -1.524; Br 1.148 0.305 1.960"}}, {"species": "MoClBr3⁻", "spin": "quartet", "⟨S²⟩_in_ωB97M-V": 3.77, "spins_relaxed": ["doublet", "quartet"], "electronic_energies_of_other_low_spins_over_this_one_eV": {"doublet": {"ωB97M-V": 0.43, "PBE0-D3(BJ)": 0.48, "r²SCAN-D4": 0.51, "B2GP-PLYP-D3(BJ)": 0.48, "note": "This is a mixture of spins (⟨S²⟩ is 1.40 in ωB97M-V), so the pure doublet's gap may differ much."}}, "starts_relaxed": {"by the learned potential": 44, "by DFT": 19}, "in_ωB97X-D3(BJ)": {"parts": [{"part": "Mo", "count": 1, "Hirshfeld_charge_e": 0.38, "Hirshfeld_spin": 2.47}, {"part": "Cl", "count": 1, "distances_Å": {"Mo–Cl": 2.294}, "Hirshfeld_charge_e": -0.31, "Hirshfeld_spin": 0.13}, {"part": "Br", "count": 1, "distances_Å": {"Mo–Br": 2.439}, "Hirshfeld_charge_e": -0.31, "Hirshfeld_spin": 0.12}, {"part": "Br", "count": 2, "distances_Å": {"Mo–Br": 2.504}, "Hirshfeld_charge_e": -0.38, "Hirshfeld_spin": 0.14}], "angles_degrees": {"Br–Mo–Br": [100, 101, 142], "Br–Mo–Cl": [100, 101, 113]}, "zero_point_energy_eV": 0.09, "harmonic_wavenumbers_cm⁻¹": "31 48 71 78 80 206 270 280 386", "atoms_Å": "Mo 0.000 0.000 0.000; Cl 0.454 -2.097 -0.809; Br -2.378 0.356 0.412; Br 0.325 1.347 -2.086; Br 0.821 -0.209 2.356"}}], "notes_on_the_results": {"doubts": ["CCSD(T) is unsure, since its triples move it by 0.65 eV for e⁻ + MoClBr3 → MoBr3⁻ + Cl (and over 0.6 eV for 1 more threshold)."]}, "run_times": ["search over shapes, conformers and spins, with the learned potential OrbMol-v2, 2 runs (4 to 5 atoms): 12 s each on 4 vCPUs (Intel Xeon).", "ωB97X-D3(BJ) relaxations of a neutral species, with its vibrations, and its single points in four functionals and with spin–orbit coupling, and its ions at that structure, its Hartree–Fock orbitals and its dipole in small fields, in PySCF, 2 runs (4 to 5 atoms): 676 to 3,499 s each on 8 vCPUs (Intel Xeon).", "CCSD(T) in a quadruple-zeta basis, in PySCF, 18 runs (4 to 5 atoms): 549 to 4,497 s each on 16 vCPUs (AMD EPYC, Intel Xeon).", "search over the ions' shapes, conformers and spins, with the learned potential OrbMol-v2, 3 runs (4 to 5 atoms): 21 to 26 s each on 4 vCPUs (Intel Xeon).", "ωB97X-D3(BJ) relaxations of a cation, with its vibrations, and its single points in four functionals and with spin–orbit coupling, in PySCF, 2 runs (4 to 5 atoms): 1,790 to 2,507 s each on 8 vCPUs (AMD EPYC).", "ωB97X-D3(BJ) relaxations of an anion, with its vibrations, and its single points in four functionals and with spin–orbit coupling, in PySCF, 2 runs (4 to 5 atoms): 1,508 to 4,796 s each on 8 vCPUs (AMD EPYC).", "ωB97X-D3(BJ) relaxations of a neutral species, with its vibrations, and its single points in four functionals and with spin–orbit coupling, and its ions at that structure, its Hartree–Fock orbitals and its dipole in small fields, in PySCF, 3 runs (1 to 4 atoms): 18 to 1,827 s each on 4 vCPUs (AMD EPYC).", "CCSD(T) in a quadruple-zeta basis, in PySCF, 6 runs (1 atoms): 6 to 16 s each on 4 vCPUs (AMD EPYC).", "ωB97X-D3(BJ) relaxations of a cation, with its vibrations, and its single points in four functionals and with spin–orbit coupling, in PySCF, 3 runs (1 to 4 atoms): 14 to 1,773 s each on 4 vCPUs (AMD EPYC).", "ωB97X-D3(BJ) relaxations of an anion, with its vibrations, and its single points in four functionals and with spin–orbit coupling, in PySCF, 3 runs (1 to 4 atoms): 13 to 1,617 s each on 4 vCPUs (AMD EPYC)."]}